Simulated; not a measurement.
{"property": "adsorption energy", "adsorbate": "SiH4", "adsorbate_name": "silane", "adsorbate_formula": "H4Si", "surface": "bare MgO(100)", "series": ["Adsorption of the hydrides of Si, P, S and Cl on bare MgO(100), changing the element", "Adsorption of the chlorosilanes on bare MgO(100), changing the number of Cl", "Adsorption of the methylsilanes on bare MgO(100), changing the number of methyl groups", "Adsorption of the dimethylaminosilanes on bare MgO(100), changing the number of amino groups", "Adsorption of the compounds SiX4 on bare MgO(100), changing the ligands", "Adsorption of the compounds MH4 on bare MgO(100), changing the central atom M", "Adsorption of SiH4 on bare oxides, changing the oxide"], "definition": "The energy of the slab with one adsorbate, less those of the relaxed clean slab and the free adsorbate, so that a negative one means binding. It has no zero-point, thermal or spin–orbit term.", "method": "Plane-wave PAW DFT, with a dipole correction and Gaussian smearing of 0.01 eV, extrapolated to none. r²SCAN+rVV10 relaxed the slabs at a cutoff of 570 eV with the Γ point. rev-vdW-DF2, RPBE-D3, HSE06-D3 and ωB97M-V are self-consistent single points on those structures, at 510 eV (570 for ωB97M-V). D3 is the dftd3 library's, with zero damping for RPBE and Becke–Johnson damping for HSE06. The free adsorbate is in a box, at Γ. The DFT code's cutoffs are the middle of a smooth edge, and its single points have its search for lower electronic states. The slab's runs have no spin, and that with the adsorbate was tested for a magnetic state.", "slab": "The slab was cut from the bulk crystal, with 3 planes, of which the lowest is held. Its back is bare and relaxed. Its cell has 48 Mg and 48 O, and one adsorbate on one side, which is 0.71 per nm².", "search": "The learned potential PET-MAD with D3 proposed poses from 80 starts and 48 further moves. DFT took a few steps in 10 trials, and went on to relax 3. The search was for the whole molecule, and didn't look for its reactions, whose products may lie much lower. Starts were put in contact, so a barrier may lie between the gas and a structure here.", "known_errors": "Against 25 measured energies of small molecules on bare MgO, TiO₂ and ZnO, r²SCAN+rVV10 passed our check. It missed them by 0.12 eV on average (20% of their mean), always binding too strongly, and changes between like cases by 0.08 eV (23%). The other methods' errors in the energies were 9% in rev-vdW-DF2, 17% in RPBE-D3, 24% in HSE06-D3 and 19% in ωB97M-V. None of those adsorbates had Si, so this case counts as unchecked. In 76 adsorptions of molecules on silicon and, less often, its oxide and nitride, mostly weak ones, the mean differences from our values corrected to CCSD(T) were 8% (0.05 eV) for r²SCAN+rVV10, 10% for rev-vdW-DF2, 12% for ωB97M-V, 15% for RPBE-D3 and 17% for HSE06-D3. In 70 random cases, two searches that were at least as thorough as this one differed by over 0.05 eV in five (by up to 1.2 eV, or about 50%), and in a sixth only one of them found a minimum with the molecule whole. So a lower structure is missed in a few per cent or more. In 25 cases, 1.3 to 2 times the area moved the energy by 0.02 eV on average (1%), and 0.19 at most. In 27 cases on nine crystalline faces, a slab half as thick again moved it by 0.01 eV on average (1%) and 0.08 at most, but on rutile TiO₂(110) the thickness moved it by up to 0.3 eV (12%).", "adsorption_energy_eV": {"r²SCAN+rVV10": -0.34, "rev-vdW-DF2": -0.25, "RPBE-D3": -0.45, "HSE06-D3": -0.48, "ωB97M-V": -0.35}, "agreement": "The 5 functionals agree on the sign. They span 0.23 eV, or 68% of r²SCAN+rVV10's value.", "in_r²SCAN+rVV10": {"geometry": {"about": "A bond here is a distance within 0.4 Å of the sum of two covalent radii, or 0.3 Å with H.", "binding": "No atom of it is within bonding distance of the surface, and it has no ordinary hydrogen bond.", "pair_that_comes_nearest_to_a_bond_ang": {"adsorbate H to surface Mg": 2.42}, "height_of_its_lowest_Si_over_the_outermost_Mg_and_O_ang": 2.94, "its_most_changed_bonds_free_and_adsorbed_ang": {"Si–H": [[1.481, 1.487], [1.481, 1.485], [1.481, 1.484], [1.481, 1.481]]}, "largest_move_in_the_slab_but_for_H_ang": {"Mg": 0.01}, "shortest_distance_to_its_periodic_images_ang": 9.41}, "parts_of_the_energy_eV": {"straining_the_slab": 0.0, "straining_the_adsorbate": 0.02, "joining_the_two_in_those_shapes": -0.36}, "rVV10's_term_within_the_whole_eV": -0.15, "bader_charges_e": {"net_on_the_adsorbate's_atoms": -0.05}, "dipole_of_the_free_adsorbate_debye": 0.0, "shift_of_the_vacuum_level_on_adsorption_eV": 0.02, "vibrations": {"about": "Harmonic and unscaled. The slab is fixed. Modes against the surface are rough, and those under 100 cm⁻¹ aren't listed.", "free_per_cm": [2243, 2243, 2242, 2233, 977, 977, 908, 907, 907], "adsorbed_per_cm": [2233, 2215, 2208, 2202, 997, 986, 908, 897, 874, 377, 315, 143], "change_of_zero_point_energy_on_adsorption_eV": 0.05}, "structure": {"about": "In Å, from the slab's nearest atom, with z along the outward normal.", "cell_ang": [[11.866, 0.0, 0.0], [0.0, 11.866, 0.0], [0.0, 0.0, 21.0]], "adsorbate": ["Si -1.48 -0.93 2.95", "H -2.71 -0.32 2.39", "H -1.48 -2.40 2.77", "H -1.48 -0.64 4.41", "H -0.26 -0.32 2.39"], "nearest_atoms_of_the_slab": ["Mg 0.00 0.00 0.00", "Mg -2.98 0.00 0.00", "O -1.49 -1.49 0.04", "O 1.48 -1.49 0.03", "O -4.46 -1.49 0.03", "Mg 0.00 -2.98 -0.01", "Mg -2.98 -2.98 -0.01", "O -1.49 1.48 0.03", "O -1.49 -4.45 0.03", "O 1.48 1.48 0.03", "O -4.46 1.48 0.03"]}}, "orbital_levels_from_the_vacuum_eV": {"about": "A thin slab's edges differ from a thick crystal's, and may be those of either face. An empty level within 1.2 eV of the vacuum is left out.", "r²SCAN+rVV10": {"clean_slab_over_the_whole_zone": {"highest_filled": -5.45, "lowest_empty": -1.36}, "free_adsorbate": {"highest_filled": -8.83}, "with_the_adsorbate_on_the_mesh": {"highest_filled": -5.47, "lowest_empty": -1.36, "shares_of_those_on_the_adsorbate": [0.0, 0.08]}}, "HSE06": {"clean_slab_over_the_whole_zone": {"highest_filled": -6.1, "lowest_empty": -1.22}, "free_adsorbate": {"highest_filled": -9.45}, "with_the_adsorbate_on_the_mesh": {"highest_filled": -6.14, "lowest_empty": -1.23, "shares_of_those_on_the_adsorbate": [0.0, 0.11]}}}, "runs_below": "They are those on the slab with its adsorbate, and any that ran out of memory. The references' had like inputs, and are left out with their warnings. The first steps were stopped after six on purpose, which the DFT code can call a failure.", "run_times": ["search for poses with the learned potential PET-MAD-S 1.6.0 and D3 (101 atoms): 838 s on 16 vCPUs (AMD EPYC).", "r²SCAN+rVV10 first steps from several poses in the DFT code, 3 runs (101 atoms): 144 to 284 s each on 8 vCPUs (AMD EPYC).", "r²SCAN+rVV10 relaxation, 2 runs (101 atoms): 58 to 121 s each on 8 vCPUs (AMD EPYC).", "r²SCAN+rVV10 forces at displaced structures, for vibrations, in the DFT code (101 atoms): 835 s on 8 vCPUs (AMD EPYC).", "r²SCAN+rVV10 single point (101 atoms): 162 s on 8 vCPUs (AMD EPYC).", "rev-vdW-DF2 and RPBE single points (101 atoms): 34 s on 8 vCPUs (AMD EPYC).", "HSE06 single point (101 atoms): 19 s on one H200.", "ωB97M-V single point (101 atoms): 21 s on one H200."]}